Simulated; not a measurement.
{"formula": "ScMgZnAl", "space_group": "Pmmm", "property": "optical response and colour of a metal", "method": {"name": "r²SCAN", "program": "dft", "known_error": "In our tests on 21 metals, its reflectance near 633 nm missed the measured one by 4 percentage points in the median, but by 19 to 28 in copper, TiN and AuAl₂, and in an earlier test by 38 in VN."}, "notes": ["The spectrum is that of independent particles, without local fields or spin–orbit coupling. The free electrons' damping isn't calculated, but taken as 0.1 eV. The transitions between bands are smeared by 0.1 eV, and their lifetimes, which would smooth peaks and dips, are left out.", "A reflectance is a flat surface's at normal incidence, and the colour is that of its mirror reflection in daylight. They and ε are means over polarisations. The film is free-standing and has that mean ε, and the sunlight is AM1.5G. The sphere is far smaller than the wavelength, and a value for a range is a mean over photon energy.", "The lowest plasmon is taken as the first energy at which ε₁ rises through zero with an ε₂ under 2, or under 5 if that zero is sharp. The strongest peak of energy loss can lie far higher. Over 8 eV ε₁ often grazes zero, so the plasmon can be many eV wide, and another zero could have counted. Its energy hasn't been tested against measurement."], "values": {"unscreened_plasma_energy_of_free_electrons_eV": 5.48, "least_unscreened_plasma_energy_over_polarisations_eV": 4.32, "polarisation_of_plasmon_and_onset": "along a", "lowest_plasmon_eV": 13.63, "interband_onset_eV": null, "reflectance_percent": {"450 nm": 54, "550 nm": 57, "633 nm": 57, "650 nm": 57}, "permittivity_at_633_nm": {"ε1": -1.1, "ε2": 20}, "interband_ε2": {"0.5 eV": 37, "0.75 eV": 30, "1 eV": 25, "1.25 eV": 19, "1.5 eV": 20, "2 eV": 20, "3 eV": 15, "5 eV": 8.0}, "plasmonic_quality_−ε1/ε2_at_633_nm": 0.05, "colour_CIELAB": {"L*": 80, "a*": -1, "b*": 2, "C*": 2}, "sunlight_absorbed_by_an_opaque_piece_percent": 39, "daylight_through_a_10_nm_film_percent": 23, "width_of_hyperbolic_range_eV": 0.0, "absorption_of_a_small_sphere_in_water_um2_per_um3": {"400 to 700 nm": 16, "700 to 1350 nm": 5.4}, "mean_interband_ε2_from_800_to_2500_nm": 25}, "structure": {"cell": {"a": 3.698, "b": 4.421, "c": 4.495}, "sites": [["Sc", "1a", 0, 0, 0], ["Mg", "1g", 0, 0.5, 0.5], ["Zn", "1d", 0.5, 0, 0.5], ["Al", "1f", 0.5, 0.5, 0]], "relaxed_in": "r²SCAN", "starting_structure": "a calculated one from the Alexandria database"}, "ground_state": {"method": "r²SCAN", "program": "dft", "energy_above_hull_meV_per_atom": 71, "magnetic_order": "none"}, "notes_on_the_results": {"notes": ["The free electrons' plasma energy is 5.48 eV (7.1 along a, 4.5 along b and 4.3 along c). The plasmon is given for light polarised along a, where the crystal conducts best. With the transitions between bands, the lowest plasmon lies at 13.63 eV, where that polarisation's ε₁ rises through zero and ε₂, with the free electrons' part, is 0.24.", "For light polarised along a, the ε₂ of the transitions between bands is already over 1 at 0.3 eV, the lowest energy that is looked at, so no onset is given. A clear window, in which it stays under 1 just above the plasmon, is looked for only where the plasmon lies under 5 eV.", "At 633 nm, by axis, ε is −9.5 + 15i along a, 5.7 + 20i along b and 0.51 + 24i along c. Depending on the polarisation, it reflects 64% along a, 50% along b and 56% along c, a contrast of 14 points.", "The absorption of a small sphere of it in water has no strong, clear peak between 0.5 and 5 eV, but rises to 62 μm² per μm³ by 5 eV. The sphere's plasmon needs ε₁ near −3.5 and a small ε₂.", "From 1.14 eV to 2.48 eV, ε₁ is negative for one polarisation and positive for another. But to count as hyperbolic it has to be larger in size than ε₂ in both, and no such range is 0.05 eV wide. Within that stretch it comes nearest at 1.92 eV, where ε is −9.6 + 16i along a, 5.6 + 19i along b and 0.34 + 25i along c."]}, "run_times": {"this_property": ["r²SCAN single point with independent-particle optics (4 atoms, 784 k-points, 392-point k-mesh for the optics, 48 bands, k·p interpolation between the k-points): 31 s on 4 vCPUs (AMD EPYC)."]}}